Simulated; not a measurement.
{"material": "amorphous Si₀.₆Zr₀.₄O₁.₂₂N₀.₅₂ on 4H-SiC", "family": "amorphous insulators on GaN and silicon carbide", "design": {"channel": "4H-SiC", "host": "Si", "guest": "Zr", "share": 0.4, "nitrogen": 0.3}, "what": "one cell of amorphous Si₀.₆Zr₀.₄O₁.₂₂N₀.₅₂", "formula": "Zr17N22O51Si25", "method": "Quenched from the melt with the learned potential PET-MAD, which also gave the vibrations, and relaxed with its cell in r²SCAN (our DFT code). The gap with vibrations is from one snapshot, so its difference from the gap at rest is noisy. A gap is at Γ. It passes over one filled level for every 20 anions, and up to as many empty ones that are spread over fewer than ten atoms. The optical permittivity is from r²SCAN in VASP.", "check_against_measurements": {"summary": "Barriers for holes were compared with 18 photoemission values from three groups, mostly of simple oxides on GaN. A change of insulator within one group's values was 0.63 eV off, against 1.03 eV for predicting no change, but among the metal oxides alone it was hardly better than predicting no change. Barriers for electrons failed the same check (1.6 eV off, no better than no change), and oxynitrides, the interface's own dipole and the other properties are unchecked.", "properties": {"barrier for holes": {"bar": "missed, with an error in a change of 0.63 eV, where 0.5 was allowed and predicting no change gives 1.03", "least_change_taken_as_resolved": "0.65 eV"}}, "failed": {"barrier for electrons": "an error in a change of 1.63 eV, against a bar of 0.50 and 1.60 for predicting no change"}}, "caveats": ["The hybrid's gaps of these glasses can miss those of real films by about 2 eV either way. Silica's is 9.9 eV against a measured 8.9 (Afanas'ev and Stesmans, 2000), and MgO's barriers on GaN are 2.3 eV for holes and 0.1 for electrons, against a measured 1.2 and 2.8 (Supardan and colleagues, 2019)."], "caution": "Some of these results are doubtful; see the notes after them.", "quench_ps": 13.8, "partly_crystallised": false, "density_g_cm3": 3.59, "optical_permittivity_zz": 3.607, "gap_ev": {"r2scan": 3.59, "hse06": 4.516, "dielectric_dependent_pbe0": 5.511, "dielectric_dependent_pbe0_with_vibrations": 5.336}, "cations": {"Si": {"anions_around": 3.96, "median_bond_angstrom": 1.653}, "Zr": {"anions_around": 5.941, "median_bond_angstrom": 2.156}}, "largest_force_left_ev_angstrom": 0.047, "structure_from_learned_potential": {"lattice_angstrom": [[11.651, 0.0, 0.0], [0.0, 11.651, 0.0], [0.0, 0.0, 11.651]], "sites_fractional": [["O", 0.1159, 0.486, 0.2335], ["O", 0.2851, 0.2468, 0.7876], ["O", 0.8048, 0.1616, 0.9842], ["N", 0.058, 0.5335, 0.4611], ["Si", 0.5384, 0.975, 0.1944], ["O", 0.7324, 0.2961, 0.8141], ["O", 0.4035, 0.0401, 0.8901], ["Si", 0.8632, 0.468, 0.1528], ["Zr", 0.336, 0.4439, 0.2317], ["Si", 0.2822, 0.9347, 0.4413], ["N", 0.0802, 0.6271, 0.7161], ["Si", 0.9934, 0.1912, 0.5118], ["Zr", 0.848, 0.7156, 0.9702], ["O", 0.9692, 0.0066, 0.0906], ["Si", 0.116, 0.0087, 0.5768], ["O", 0.8999, 0.518, 0.2804], ["Si", 0.7099, 0.633, 0.754], ["Zr", 0.8705, 0.1594, 0.1434], ["Si", 0.2976, 0.6013, 0.986], ["Si", 0.4821, 0.8974, 0.4172], ["O", 0.7618, 0.9827, 0.4691], ["N", 0.0915, 0.2852, 0.4466], ["O", 0.0223, 0.1459, 0.2434], ["O", 0.5345, 0.9853, 0.7063], ["Si", 0.4674, 0.8988, 0.6208], ["Zr", 0.7125, 0.8243, 0.4183], ["O", 0.6327, 0.1671, 0.4169], ["N", 0.8509, 0.2107, 0.492], ["O", 0.8447, 0.4623, 0.5223], ["N", 0.2357, 0.0342, 0.347], ["O", 0.5919, 0.7048, 0.7728], ["Si", 0.9595, 0.0817, 0.7456], ["O", 0.9583, 0.4423, 0.7027], ["Zr", 0.4627, 0.6583, 0.4296], ["Zr", 0.2732, 0.1982, 0.4129], ["O", 0.6678, 0.4283, 0.345], ["Zr", 0.4415, 0.7313, 0.8408], ["Zr", 0.1258, 0.7445, 0.8405], ["N", 0.2117, 0.1155, 0.5941], ["O", 0.6857, 0.7446, 0.03], ["O", 0.1955, 0.863, 0.1347], ["N", 0.4816, 0.5035, 0.5058], ["O", 0.9256, 0.5516, 0.0528], ["N", 0.4058, 0.9854, 0.511], ["Si", 0.1491, 0.4229, 0.4908], ["O", 0.5648, 0.8914, 0.9101], ["O", 0.2666, 0.8366, 0.8831], ["O", 0.0076, 0.8289, 0.9386], ["N", 0.3567, 0.8222, 0.3755], ["N", 0.5462, 0.8169, 0.5244], ["O", 0.7937, 0.1072, 0.282], ["Zr", 0.0946, 0.462, 0.0185], ["Si", 0.6257, 0.3849, 0.7662], ["O", 0.8209, 0.1041, 0.7571], ["O", 0.9926, 0.1961, 0.664], ["Zr", 0.9335, 0.6029, 0.5948], ["N", 0.9176, 0.3331, 0.1506], ["O", 0.8212, 0.796, 0.2875], ["N", 0.3743, 0.2685, 0.562], ["O", 0.5011, 0.3613, 0.8199], ["Si", 0.4069, 0.3835, 0.4815], ["Si", 0.7453, 0.1643, 0.8618], ["O", 0.1711, 0.4174, 0.6304], ["Si", 0.029, 0.5585, 0.321], ["O", 0.2156, 0.0873, 0.0826], ["O", 0.1817, 0.8941, 0.532], ["N", 0.5819, 0.9043, 0.315], ["O", 0.0363, 0.6928, 0.2881], ["N", 0.1464, 0.431, 0.8608], ["N", 0.8354, 0.6738, 0.8125], ["O", 0.3757, 0.7042, 0.041], ["O", 0.3657, 0.6175, 0.2827], ["O", 0.1225, 0.2929, 0.0657], ["Si", 0.6765, 0.8813, 0.0022], ["Si", 0.9469, 0.7841, 0.3462], ["Si", 0.5587, 0.2095, 0.308], ["Zr", 0.0684, 0.3089, 0.2537], ["N", 0.6594, 0.3723, 0.6247], ["O", 0.9964, 0.0526, 0.8771], ["Si", 0.2434, 0.2255, 0.0963], ["Zr", 0.8288, 0.3292, 0.631], ["O", 0.6745, 0.5082, 0.8081], ["Si", 0.5287, 0.0117, 0.842], ["O", 0.4536, 0.2944, 0.3614], ["Si", 0.0938, 0.4786, 0.7349], ["O", 0.629, 0.2728, 0.2041], ["N", 0.3591, 0.5778, 0.856], ["O", 0.3481, 0.263, 0.0155], ["Si", 0.9401, 0.9551, 0.9641], ["Zr", 0.3402, 0.3797, 0.8861], ["O", 0.7252, 0.4727, 0.1316], ["Si", 0.2882, 0.2136, 0.6585], ["O", 0.6195, 0.1101, 0.8692], ["N", 0.421, 0.9141, 0.132], ["O", 0.9088, 0.7426, 0.478], ["O", 0.0269, 0.0605, 0.4821], ["O", 0.0175, 0.9004, 0.3282], ["O", 0.3896, 0.8108, 0.6952], ["O", 0.6275, 0.655, 0.3965], ["Zr", 0.3073, 0.9597, 0.0063], ["O", 0.0286, 0.9747, 0.6831], ["O", 0.6441, 0.9736, 0.1029], ["O", 0.7404, 0.629, 0.6143], ["Si", 0.6291, 0.4139, 0.2139], ["Zr", 0.3294, 0.7777, 0.1991], ["Si", 0.764, 0.1138, 0.4191], ["N", 0.2775, 0.4167, 0.4165], ["N", 0.8077, 0.9049, 0.95], ["O", 0.5, 0.4538, 0.1858], ["Zr", 0.6707, 0.5, 0.4959], ["O", 0.1575, 0.643, 0.9765], ["N", 0.2499, 0.268, 0.237], ["N", 0.2779, 0.4793, 0.0611], ["O", 0.4982, 0.103, 0.2404], ["Zr", 0.1084, 0.9938, 0.2255]]}, "structure_after_r2scan": {"lattice_angstrom": [[11.591, -0.278, -0.005], [-0.278, 11.652, 0.246], [-0.005, 0.246, 11.577]], "sites_fractional": [["O", 0.1187, 0.4888, 0.2234], ["O", 0.2998, 0.2543, 0.7902], ["O", 0.7999, 0.1546, 0.9883], ["N", 0.072, 0.5325, 0.4452], ["Si", 0.5251, 0.9763, 0.1951], ["O", 0.7452, 0.2951, 0.8137], ["O", 0.3921, 0.0304, 0.8785], ["Si", 0.8681, 0.4632, 0.1473], ["Zr", 0.339, 0.4495, 0.2174], ["Si", 0.2706, 0.9233, 0.4528], ["N", 0.0818, 0.6245, 0.7022], ["Si", 0.9936, 0.1866, 0.5171], ["Zr", 0.8337, 0.7138, 0.9893], ["O", 0.9647, 0.0103, 0.1011], ["Si", 0.1072, 0.0001, 0.59], ["O", 0.9029, 0.512, 0.2746], ["Si", 0.7502, 0.635, 0.7565], ["Zr", 0.8688, 0.1563, 0.1461], ["Si", 0.2882, 0.6193, 0.9643], ["Si", 0.4676, 0.8879, 0.4266], ["O", 0.7566, 0.9818, 0.4765], ["N", 0.0958, 0.2835, 0.4505], ["O", 0.0188, 0.1467, 0.2506], ["O", 0.542, 0.9947, 0.701], ["Si", 0.4722, 0.8934, 0.6318], ["Zr", 0.7028, 0.8339, 0.4089], ["O", 0.6296, 0.1653, 0.4218], ["N", 0.852, 0.2074, 0.4926], ["O", 0.8499, 0.4564, 0.5071], ["N", 0.2359, 0.0303, 0.3567], ["O", 0.634, 0.7056, 0.7688], ["Si", 0.9488, 0.0705, 0.7521], ["O", 0.9678, 0.4316, 0.6932], ["Zr", 0.4619, 0.6499, 0.4265], ["Zr", 0.268, 0.1929, 0.4163], ["O", 0.6664, 0.4404, 0.3427], ["Zr", 0.4942, 0.7206, 0.8587], ["Zr", 0.0676, 0.7478, 0.8271], ["N", 0.2083, 0.1034, 0.6149], ["O", 0.6513, 0.7388, 0.0187], ["O", 0.1833, 0.866, 0.1374], ["N", 0.4895, 0.4978, 0.5048], ["O", 0.9311, 0.5517, 0.0476], ["N", 0.3963, 0.9693, 0.5236], ["Si", 0.1591, 0.423, 0.4835], ["O", 0.5619, 0.899, 0.9084], ["O", 0.1873, 0.8709, 0.8635], ["O", 0.9888, 0.8178, 0.982], ["N", 0.3391, 0.8135, 0.3826], ["N", 0.5402, 0.81, 0.5318], ["O", 0.7842, 0.105, 0.2847], ["Zr", 0.0945, 0.462, 0.0086], ["Si", 0.6449, 0.3928, 0.7749], ["O", 0.811, 0.0931, 0.7657], ["O", 0.989, 0.1863, 0.6687], ["Zr", 0.9558, 0.595, 0.5727], ["N", 0.9212, 0.3316, 0.1447], ["O", 0.8191, 0.7983, 0.285], ["N", 0.3697, 0.2622, 0.5596], ["O", 0.5194, 0.3755, 0.8315], ["Si", 0.4111, 0.3781, 0.4757], ["Si", 0.7419, 0.1619, 0.8646], ["O", 0.1824, 0.4272, 0.6227], ["Si", 0.0338, 0.5595, 0.3067], ["O", 0.22, 0.0886, 0.0738], ["O", 0.1656, 0.886, 0.5443], ["N", 0.5651, 0.9028, 0.319], ["O", 0.0323, 0.695, 0.2702], ["N", 0.1562, 0.4297, 0.854], ["N", 0.8684, 0.692, 0.8262], ["O", 0.3455, 0.7424, 0.0093], ["O", 0.3794, 0.6211, 0.2702], ["O", 0.1259, 0.2939, 0.0646], ["Si", 0.6631, 0.881, 0.0087], ["Si", 0.9487, 0.7823, 0.3357], ["Si", 0.5569, 0.2083, 0.3103], ["Zr", 0.0716, 0.3087, 0.2525], ["N", 0.6679, 0.3838, 0.6312], ["O", 0.9897, 0.0411, 0.8837], ["Si", 0.2456, 0.2262, 0.0953], ["Zr", 0.8326, 0.3282, 0.6263], ["O", 0.7129, 0.5098, 0.8194], ["Si", 0.5213, 0.0164, 0.8363], ["O", 0.4555, 0.2909, 0.3615], ["Si", 0.103, 0.4781, 0.7273], ["O", 0.631, 0.2789, 0.2085], ["N", 0.3829, 0.5808, 0.8629], ["O", 0.355, 0.2838, 0.0264], ["Si", 0.9342, 0.9478, 0.9823], ["Zr", 0.3521, 0.3931, 0.8856], ["O", 0.7304, 0.4762, 0.1249], ["Si", 0.2915, 0.2049, 0.6673], ["O", 0.6083, 0.1199, 0.8712], ["N", 0.4094, 0.9152, 0.1316], ["O", 0.9257, 0.7341, 0.4679], ["O", 0.0268, 0.0582, 0.4891], ["O", 0.0218, 0.901, 0.326], ["O", 0.4142, 0.8104, 0.7342], ["O", 0.6311, 0.6613, 0.4021], ["Zr", 0.2808, 0.9444, 0.9867], ["O", 0.0069, 0.9617, 0.6892], ["O", 0.6362, 0.9695, 0.1089], ["O", 0.7754, 0.6241, 0.6187], ["Si", 0.6307, 0.4192, 0.2117], ["Zr", 0.3187, 0.7815, 0.1988], ["Si", 0.7599, 0.1139, 0.423], ["N", 0.286, 0.4193, 0.4071], ["N", 0.7987, 0.898, 0.9673], ["O", 0.5043, 0.4577, 0.1744], ["Zr", 0.6809, 0.508, 0.4948], ["O", 0.1479, 0.6426, 0.942], ["N", 0.2487, 0.2642, 0.2375], ["N", 0.2724, 0.5015, 0.0563], ["O", 0.4965, 0.1037, 0.2404], ["Zr", 0.1144, 0.0024, 0.2242]]}, "notes_on_the_results": {"known_limit": "Against 12 measured cases on GaN and SiC, ten of this method's conduction edges were within about 0.8 eV, as often high as low. MgO's was about 3 eV too low, and that of an oxide of Al and Ti 1.5 eV too high. So a change in the barrier for electrons between insulators was no better than predicting none. "}, "run_times": ["r²SCAN and HSE06 on the channel's crystal in our DFT code (8 atoms): 8 s on 16 vCPUs (Intel Xeon).", "melt, quench and vibrations of the glass with PET-MAD, 6 runs (115 atoms): 2,678 to 3,221 s each on 4 vCPUs (AMD EPYC).", "r²SCAN relaxation of the glass in our DFT code, 6 runs (115 atoms): 115 to 345 s each on 16 vCPUs (AMD EPYC).", "levels of the glass in our DFT code, once with HSE06 and twice with dielectric-dependent PBE0, 6 runs (115 atoms): 220 to 554 s each on 16 vCPUs (AMD EPYC, Intel Xeon).", "melt and quench of the insulator on the channel with PET-MAD, 10 runs (288 atoms): 676 to 1,697 s each on 16 vCPUs (AMD EPYC, Intel Xeon).", "r²SCAN relaxation of the stack in our DFT code, 10 runs (384 atoms): 185 to 578 s each on 16 vCPUs (AMD EPYC, Intel Xeon)."]}